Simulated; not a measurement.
{"formula": "Zn2GeSiN4", "space_group": "I-4", "property": "point defect", "of": {"defect": "Al on Ge's site"}, "method": {"name": "r²SCAN supercell at one k-point, searched from several starting structures in PBEsol, relaxed in VASP, given its energies by single points in our DFT code, corrected for its size, and set against HSE06's band edges", "program": "VASP 6.6.1 for the supercells' structures, with our DFT code for their energies, our DFT code for the band edges and the permittivity, and pydefect 0.10.1 for the correction", "known_error": "Twenty-four acceptors' levels were 0.26 eV from measured ones on average, and mostly too deep, and localised holes were up to 0.8 eV too deep; formation energies were 0.5 eV off for Schottky and Frenkel pairs, nearly all in halides, and a like calculation of neutral oxygen vacancies was 0.8 eV off. All those tests but the oxygen vacancies' had VASP's energies for the supercells, and not our DFT code's. The cells weren't relaxed again in our DFT code, which would usually change the energies only slightly."}, "notes": ["Charges from +1 to −1 were calculated, in a supercell of 80 atoms whose images lie 9.6 Å apart. There, at one mean-value k-point, away from Γ, VASP relaxed eleven defect structures with PBEsol, and then, with r²SCAN, the best at each charge that the defect held. A relaxation stops, often at its first step in the second functional, once it is predicted to gain under 4 meV more in the first or 8 meV in the second, and that gain is counted. One that runs out of steps may have up to 50 meV left. The size correction (after Kumagai and Oba) uses a static permittivity of 9.5 to 9.8 by axis.", "The remaining notes are on the crystal's structure and ground state.", "The gap in r²SCAN is typically 20 to 30% too narrow, by our tests."], "caution": "Some of these results are doubtful; see the notes after them.", "values": {"host_band_gap_eV": 4.0, "stable_charges": null, "transition_levels": [{"charges": "0/-1", "above_valence_band_eV": null, "below_conduction_band_eV": null}], "formation_energy_with_fermi_level_at_valence_band_top_eV": {"+1": null, "0": 2.3, "-1": 2.9}, "formation_energy_with_fermi_level_in_mid_gap_eV": 0.89, "growth_for_these_energies": {"chemical_potentials_from_elements_at_0_K_eV": {"Al": -2.59, "Ge": 0.0}, "in_equilibrium_with": ["the phases into which the crystal would decompose, in its place", "elemental Ge", "elemental Zn", "solid ZnGeN₂ from the Materials Project", "solid AlN from the Materials Project"]}, "unpaired_electrons": {"0": 1, "-1": 0}}, "structure": {"cell": {"a": 4.496, "c": 8.515}, "sites": [["Zn", "2a", 0, 0, 0], ["Zn", "2c", 0, 0.5, 0.25], ["Ge", "2b", 0, 0, 0.5], ["Si", "2d", 0, 0.5, 0.75], ["N", "8g", 0.2059, 0.2607, 0.6299]], "relaxed_in": "r²SCAN", "starting_structure": "a calculated one from the Open Quantum Materials Database"}, "ground_state": {"method": "r²SCAN", "program": "our DFT code", "energy_above_hull_meV_per_atom": 9, "magnetic_order": "none"}, "notes_on_the_results": {"notes": ["Aligned by the mean electrostatic potential, HSE06's valence-band top lies 0.70 eV below r²SCAN's, and its conduction-band bottom 0.25 eV above r²SCAN's, whose gap is 3.05 eV with the supercell's settings. Unless it is said below, a deep level stays put while those edges move, so its depth changes by that edge's shift.", "The formation energies and levels are from single points in our DFT code with r²SCAN, at the same k-point, on the structures that VASP relaxed: the perfect cell's and the defect's at charges of +1, 0 and −1, and also as the trapped hole distorts it. The elements' energies are our DFT code's too, as the chemical potentials are. The structures, the spins, the orbitals that decide which states count and the relaxation that follows a capture are VASP's. So are r²SCAN's own gap and band edges above.", "At the level (0/−1) the hole is localised on a single N (one with 1 Al, 1 Si and 2 Zn neighbours), though it is at the point of spreading. Its energy is taken from the orbital that it empties, in the distorted cell with that orbital filled, since r²SCAN would spread it out, and moves with the valence-band top from r²SCAN to HSE06. In our tests holes that spread this far over their neighbours came out 0.2 to 0.3 eV too deep in a cell of the usual size. It isn't known whether the defect can turn positive, since no starting structure put a second hole into the first one's distortion.", "At a charge of −1, it has 4 N at 1.86 Å, where Ge had 4 N at 1.86 Å. At a charge of 0 the defect has the localised hole. 32% of its orbital is on one N, with 19% in all on two Zn and 12% in all on two more N nearby. The first N's bond to Si, of 1.72 Å, lengthens by 0.03 Å, its bond to Al, of 1.86 Å, lengthens by 0.05 Å, and its 2 bonds to Zn, of 2.00 Å, lengthen by between 0.02 and 0.10 Å.", "At a charge of +1 it or the atoms near it can rearrange, but the best such structure that was found didn't come out stable: it has 4 N at 1.80 to 1.85 Å, where Ge had 4 N at 1.86 Å, and lies 0.3 Å off the site, and 2 N atoms have moved 0.7 Å off their sites, and two N have formed a bond of 1.70 Å.", "By these energies the crystal can't form from N₂ at 1000 K and 1 bar (−1.03 eV for N), so, of the growths that its competing phases allow, the one that needs the least of that gas is taken, whether or not it is the best. These energies put the crystal 9 meV per atom above its competing phases of other formulas, which is within the functional's error, so it is taken as level with them, which narrows the chemical potentials' range or fixes them.", "The following capture's numbers are only for information, and aren't settled, since the carrier is loosely trapped, and in GaN such a one's emission came out 0.8 eV too low. At a charge of 0 the defect can capture an electron from the conduction-band bottom, which frees 3.41 eV. The atoms then move, by 0.9 amu^½ Å in mass-weighted distance, and give 0.38 eV to phonons, so the emission peaks at 3.03 eV. Of that relaxation, 0.16 eV is the correction for the cell's size, mostly for the ions' polarisation beyond it. The motion and its forces are only those within the cell. By the forces that set off that motion, the phonons' mean energy is 74 meV, and so the Huang–Rhys factor is 5.1. That makes the band 0.40 eV wide at half its height in the cold, and 0.42 eV at 300 K. The two states' parabolas cross 6.0 eV up, which is the classical barrier to capture without light. Any error in HSE06's gap passes into these energies.", "With the Fermi level less than 1.11 eV below the conduction-band bottom its energy is below zero, so it would form until it had pushed the Fermi level back.", "Only the nearest neighbours are listed, so longer bonds may be left out. HSE06 often makes so wide a gap too narrow, by a few tenths of an eV or, in the widest, by over 2 eV, so levels may lie further from one edge or both than is given, and one just inside the true gap may be missed. The edges' error also passes into the formation energies of charged states, and of those with a shallow or localised carrier.", "Another form of this crystal is 4 meV per atom lower, so this one may be unstable to a distortion that this supercell can't hold.", "With two or more holes, this defect may have a lower structure than the search found, since the atoms around it can then bond or move in more ways than were tried. So the values that this is likeliest to change aren't given, and the others are for the structures that were found."]}, "run_times": {"this_property": ["Our DFT code, r²SCAN single point, 6 runs: from 5 s (8 atoms, 5×5×5 k-mesh) to 63 s (80 atoms, 1 k-point, spin-polarised) on 4 vCPUs, summing to 3.1 min.", "Our DFT code, HSE06 single point with band energies (8 atoms, 75 k-points, bands at 3 k-points): 25 s on 16 vCPUs (AMD EPYC).", "Our DFT code, r²SCAN single point with band energies, 2 runs (8 atoms, 245 k-points): 7 s (bands at 4 k-points) and 11 s (bands at 20 k-points) on 4 vCPUs.", "Our DFT code, r²SCAN DFPT Γ-point phonons, permittivity and Born charges with their ground state (8 atoms, 5×5×5 k-mesh, further k-points of its own for the field's response): 21 s on 16 vCPUs (Intel Xeon).", "pydefect, finite-size charge corrections, 15 runs: 2 to 4 s each on 4 vCPUs (AMD EPYC), summing to 43 s.", "Its runs, timed or not, include those on the perfect crystal, and any on an element, but not those behind its hull of competing phases."]}}